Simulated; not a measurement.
{"material": "amorphous SiO₂/largely crystalline HfO₂ with an oxide layer of 75% La and 25% Ba", "family": "dipole layers between amorphous silica and largely crystalline hafnia", "design": {"dopant": "La", "codopant": "Ba", "share": 25}, "added_cations_1e14_per_cm2": {"Ba": 1.81, "La": 5.44}, "method": "Learned potentials made this structure. NEP89 quenched the two films, and PET-MAD relaxed them, and then, with every mass set to 25 u, melted the middle of the stack at 5000 K, held it at 3200 K for 4.5 ps, cooled it to 1400 K in 9 ps and then to 100 K, and relaxed it. r²SCAN at 500 eV (PAW, Γ point, dipole correction) then relaxed it for up to 12 steps, towards 0.12 eV/Å. Atoms tagged 0 stayed where the potentials put them, and those tagged 2 moved as one body. The undoped stacks' and crystalline oxides' values were calculated beforehand in the DFT code, with the same PAW files. A threshold shift is the vacuum step of a blank, which is the same stack with a layer of HfO₂, less this stack's.", "check_against_measurements": "This method missed its check: for six elements, differences between mean shifts were 0.32 V off, where 0.25 was allowed and predicting no change gives 0.44. That supports a large change's direction, and not its size. The other quantities are unchecked. No measured shift was compared for Ba.", "limits": "There is no silicon channel, gate metal or fixed charge, and the layer was put at the interface by hand. The potentials have no explicit long-range electrostatics. PET-MAD's energies favour large dipoles more than r²SCAN's do, so it probably exaggerates differences between layers. The slab's free faces can set its gap. The melt's height is fixed by an assumed volume for each oxide, which the added thickness mostly repeats.", "note": "This is one small glass. Its step scatters from glass to glass by 0.6 to 1.2 V, depending on the layer, so only the mean of many is a prediction. A state's shares are as the DFT code divides it among the atoms, and another division would give other shares.", "zero_of_the_shifts": "The blank only adds HfO₂ to HfO₂, which should shift nothing, yet its vacuum step lies 0.26 ± 0.05 V from that of the stack with no layer, for an unknown cause. So the zero of these shifts is unsure by about that much, and those from the blank were mostly more negative than the measured ones.", "threshold_shift_of_all_cells_V": {"mean": -0.888, "standard_error": 0.074, "cells": 128, "mean_from_the_stack_with_no_layer": -0.624}, "r2SCAN": {"vacuum_step_hafnia_less_silica_eV": 0.489, "slab_gap_eV": 3.74, "highest_filled_state_shares": {"Si": 0.0, "O": 0.96, "Hf": 0.04, "La": 0.0, "Ba": 0.0}, "lowest_empty_state_shares": {"Si": 0.24, "O": 0.65, "Hf": 0.04, "La": 0.05, "Ba": 0.03}, "threshold_shift_V": -1.756, "largest_force_left_eV_per_angstrom": 0.107, "dopants": {"Ba": {"effective_coordination_number": 5.03, "oxygen_bond_angstrom": 2.649, "share_of_its_oxygens_on_Si": 0.67, "share_of_its_oxygens_on_Hf": 0.33}, "La": {"effective_coordination_number": 5.27, "oxygen_bond_angstrom": 2.414, "share_of_its_oxygens_on_Si": 0.52, "share_of_its_oxygens_on_Hf": 0.56}}, "Si_O_Si_bridges": 40, "oxygens_on_one_Si": 16, "O_O_bonds": 0}, "structure_from_the_learned_potentials": {"cell_angstrom": [10.5, 10.5, 30.0], "elements": "Si O Si O O O O O O Si O O Si O O O Si O O O Si O O O Si O O O O O Si O Si Si Si Si Si Si O O O O O Si Si O O O Si O O Si O Si Si O O Si O Si O O O O Si O O O O O Si O O O O Hf O O O O Hf O O Hf O Hf Hf O O O O O Hf O Hf O Hf O Hf Hf Hf O Hf O Hf O Hf O Hf O O Hf O O Hf O Hf O O O O O O Hf Hf Hf Hf O O O O Hf O O O O O O O O O Hf O O O O O La La O O O Ba La O O O La O O Ba La La", "tags": "1101011001111011100000001111101011110001110010010010100110011011100100011222211212221212111121121112121222112221121122111211122112222222111122121111111111111111111", "positions_angstrom": [[8.846, 1.833, 14.616], [8.588, 7.451, 18.01], [9.562, 9.841, 6.745], [3.496, 9.845, 12.98], [8.583, 8.67, 6.137], [2.306, 3.241, 12.643], [8.844, 7.694, 15.186], [3.155, 3.699, 8.3], [9.185, 4.072, 6.04], [2.23, 2.288, 11.318], [0.168, 5.631, 11.094], [9.101, 6.04, 8.894], [7.855, 6.935, 9.52], [2.905, 9.26, 8.033], [2.942, 8.602, 10.684], [5.779, 3.604, 10.017], [1.894, 8.839, 9.422], [1.441, 1.63, 7.736], [7.373, 2.01, 6.22], [2.531, 6.176, 7.75], [7.741, 3.559, 6.671], [5.068, 5.57, 8.03], [2.299, 7.861, 5.809], [6.284, 1.317, 8.491], [9.514, 6.286, 14.954], [1.389, 2.974, 10.069], [6.722, 0.372, 12.242], [3.556, 1.578, 10.888], [9.274, 0.061, 11.456], [8.574, 0.166, 7.762], [8.873, 5.877, 17.732], [7.752, 3.458, 8.327], [2.555, 8.741, 12.321], [6.885, 2.639, 9.388], [5.448, 5.073, 10.714], [8.067, 1.104, 11.852], [7.122, 0.737, 7.235], [2.515, 6.272, 6.132], [0.587, 4.054, 7.756], [2.36, 7.647, 15.815], [6.601, 6.175, 10.222], [3.919, 5.485, 10.159], [2.121, 0.061, 5.832], [1.067, 1.28, 6.167], [2.078, 6.73, 14.518], [4.037, 5.784, 5.656], [10.129, 0.573, 5.832], [0.914, 7.552, 9.416], [3.575, 5.255, 8.584], [0.416, 9.106, 7.257], [5.373, 4.898, 12.284], [7.108, 8.424, 6.836], [8.653, 2.17, 12.973], [5.492, 5.781, 6.469], [1.964, 9.177, 6.707], [8.894, 7.673, 10.578], [1.986, 0.565, 18.186], [1.657, 3.068, 8.472], [7.347, 8.009, 8.395], [0.354, 10.393, 11.345], [2.651, 7.336, 13.105], [6.373, 9.893, 6.676], [0.972, 9.239, 12.336], [1.027, 1.264, 11.928], [10.158, 6.69, 10.039], [0.985, 2.749, 5.458], [1.237, 5.369, 5.584], [7.843, 2.033, 10.52], [6.233, 7.219, 6.203], [6.572, 4.59, 6.143], [0.334, 4.105, 6.155], [8.02, 2.848, 15.547], [7.266, 4.342, 20.497], [2.45, 8.213, 22.722], [0.687, 3.28, 24.537], [4.198, 7.1, 23.008], [5.944, 5.693, 22.523], [0.753, 1.295, 20.759], [2.984, 9.419, 20.368], [7.703, 0.473, 24.474], [5.995, 6.063, 20.394], [4.194, 3.284, 24.535], [0.693, 0.471, 24.48], [4.192, 1.849, 23.01], [3.528, 8.213, 18.085], [0.698, 7.097, 23.015], [9.402, 4.403, 20.652], [7.69, 3.283, 24.533], [4.227, 7.065, 20.904], [0.659, 9.971, 15.82], [0.831, 8.331, 18.599], [7.593, 1.702, 20.839], [9.441, 4.432, 24.11], [6.361, 9.438, 17.047], [5.952, 2.785, 20.24], [2.437, 0.436, 22.525], [9.464, 7.79, 19.862], [0.632, 7.263, 20.939], [1.94, 9.295, 17.15], [2.44, 4.432, 24.11], [2.377, 7.611, 20.01], [5.942, 2.964, 22.715], [6.554, 3.534, 16.634], [4.191, 5.724, 24.476], [0.688, 1.846, 23.008], [4.205, 8.532, 24.537], [3.857, 1.616, 17.244], [2.643, 2.852, 18.861], [5.944, 4.434, 24.104], [7.698, 8.532, 24.535], [5.949, 8.216, 22.713], [2.681, 4.14, 20.375], [8.747, 9.573, 19.819], [9.442, 5.692, 22.529], [2.652, 0.782, 20.149], [9.487, 2.933, 19.371], [9.452, 9.685, 24.106], [9.452, 8.214, 22.722], [3.476, 10.425, 16.136], [4.548, 0.418, 18.866], [2.534, 5.708, 19.124], [0.703, 8.529, 24.542], [4.078, 2.091, 20.932], [5.288, 9.054, 18.552], [9.36, 0.967, 20.063], [7.694, 1.848, 23.004], [5.951, 9.682, 24.105], [5.662, 2.74, 18.257], [4.74, 4.473, 20.246], [5.946, 0.44, 22.523], [7.69, 5.725, 24.482], [7.698, 7.1, 23.009], [4.195, 0.473, 24.478], [2.44, 2.96, 22.725], [9.447, 0.439, 22.518], [2.435, 5.688, 22.527], [5.348, 4.868, 15.871], [9.726, 5.656, 19.131], [0.815, 4.147, 20.969], [8.326, 0.347, 14.864], [0.692, 5.721, 24.487], [2.45, 9.682, 24.11], [7.812, 7.006, 20.85], [9.441, 2.967, 22.717], [0.957, 10.109, 9.858], [9.638, 0.81, 18.047], [5.742, 7.035, 18.682], [0.462, 2.54, 17.47], [10.424, 4.203, 12.778], [0.526, 6.363, 14.23], [2.447, 2.47, 16.054], [5.194, 2.13, 15.714], [5.059, 10.259, 10.431], [8.85, 9.469, 16.708], [2.853, 5.368, 14.895], [8.855, 5.183, 13.995], [7.609, 4.912, 17.655], [3.82, 6.04, 17.154], [10.415, 2.21, 14.857], [9.845, 5.594, 16.455], [5.739, 10.143, 14.616], [4.291, 3.865, 13.97], [1.849, 0.823, 14.439]]}, "structure_after_r2SCAN": {"cell_angstrom": [10.5, 10.5, 30.0], "elements": "Si O Si O O O O O O Si O O Si O O O Si O O O Si O O O Si O O O O O Si O Si Si Si Si Si Si O O O O O Si Si O O O Si O O Si O Si Si O O Si O Si O O O O Si O O O O O Si O O O O Hf O O O O Hf O O Hf O Hf Hf O O O O O Hf O Hf O Hf O Hf Hf Hf O Hf O Hf O Hf O Hf O O Hf O O Hf O Hf O O O O O O Hf Hf Hf Hf O O O O Hf O O O O O O O O O Hf O O O O O La La O O O Ba La O O O La O O Ba La La", "tags": "1101011001111011100000001111101011110001110010010010100110011011100100011222211212221212111121121112121222112221121122111211122112222222111122121111111111111111111", "positions_angstrom": [[9.106, 1.809, 14.518], [8.946, 7.468, 17.863], [9.562, 9.841, 6.745], [3.676, 9.799, 12.822], [8.583, 8.67, 6.137], [2.546, 3.134, 12.531], [9.08, 7.692, 15.032], [3.155, 3.699, 8.3], [9.185, 4.072, 6.04], [2.34, 2.211, 11.21], [0.236, 5.563, 10.944], [9.118, 6.056, 8.798], [7.882, 6.911, 9.488], [2.905, 9.26, 8.033], [3.003, 8.542, 10.601], [5.788, 3.585, 10.014], [1.921, 8.819, 9.4], [1.441, 1.63, 7.736], [7.373, 2.01, 6.22], [2.531, 6.176, 7.75], [7.741, 3.559, 6.671], [5.068, 5.57, 8.03], [2.299, 7.861, 5.809], [6.284, 1.317, 8.491], [9.749, 6.284, 14.812], [1.406, 2.968, 10.065], [6.797, 0.386, 12.211], [3.568, 1.449, 10.619], [9.356, 0.054, 11.464], [8.574, 0.166, 7.762], [9.197, 5.891, 17.594], [7.752, 3.458, 8.327], [2.684, 8.694, 12.238], [6.898, 2.625, 9.392], [5.474, 5.066, 10.699], [8.15, 1.11, 11.829], [7.122, 0.737, 7.235], [2.515, 6.272, 6.132], [0.587, 4.054, 7.756], [2.606, 7.677, 15.669], [6.629, 6.149, 10.165], [3.941, 5.482, 10.15], [2.121, 0.061, 5.832], [1.067, 1.28, 6.167], [2.306, 6.698, 14.426], [4.037, 5.784, 5.656], [10.129, 0.573, 5.832], [0.927, 7.547, 9.347], [3.575, 5.255, 8.584], [0.416, 9.106, 7.257], [5.459, 4.929, 12.262], [7.108, 8.424, 6.836], [8.733, 2.21, 12.916], [5.492, 5.781, 6.469], [1.964, 9.177, 6.707], [8.932, 7.612, 10.551], [2.34, 0.606, 18.016], [1.657, 3.068, 8.472], [7.347, 8.009, 8.395], [0.434, 10.359, 11.343], [2.85, 7.29, 12.993], [6.373, 9.893, 6.676], [1.105, 9.207, 12.306], [1.139, 1.227, 11.871], [10.193, 6.657, 9.957], [0.985, 2.749, 5.458], [1.237, 5.369, 5.584], [7.903, 2.008, 10.474], [6.233, 7.219, 6.203], [6.572, 4.59, 6.143], [0.334, 4.105, 6.155], [8.464, 2.799, 15.606], [7.677, 4.348, 20.331], [2.856, 8.233, 22.517], [1.093, 3.299, 24.332], [4.605, 7.119, 22.803], [6.35, 5.713, 22.318], [1.155, 1.282, 20.555], [3.522, 9.426, 20.169], [8.109, 0.492, 24.269], [6.404, 6.064, 20.185], [4.601, 3.303, 24.33], [1.099, 0.49, 24.274], [4.598, 1.868, 22.805], [3.873, 8.261, 17.905], [1.105, 7.116, 22.81], [9.81, 4.41, 20.479], [8.097, 3.302, 24.328], [4.658, 7.11, 20.7], [0.948, 9.991, 15.698], [1.199, 8.388, 18.482], [7.992, 1.711, 20.639], [9.847, 4.452, 23.905], [6.668, 9.466, 17.039], [6.352, 2.808, 20.084], [2.843, 0.456, 22.32], [9.867, 7.818, 19.695], [1.033, 7.267, 20.756], [2.266, 9.324, 17.001], [2.847, 4.451, 23.905], [2.779, 7.635, 19.864], [6.349, 2.984, 22.51], [6.899, 3.544, 16.508], [4.597, 5.743, 24.271], [1.095, 1.866, 22.803], [4.611, 8.551, 24.332], [4.2, 1.636, 17.067], [3.049, 2.912, 18.604], [6.35, 4.453, 23.899], [8.104, 8.552, 24.33], [6.355, 8.236, 22.508], [3.081, 4.137, 20.174], [9.134, 9.591, 19.62], [9.848, 5.712, 22.324], [3.061, 0.773, 19.969], [9.893, 2.938, 19.197], [9.858, 9.704, 23.901], [9.858, 8.234, 22.516], [3.775, 10.445, 15.942], [4.884, 0.467, 18.657], [2.932, 5.755, 18.98], [1.11, 8.549, 24.337], [4.46, 2.108, 20.725], [5.592, 9.057, 18.538], [9.756, 0.976, 19.882], [8.1, 1.868, 22.799], [6.358, 9.701, 23.9], [6.039, 2.749, 18.107], [5.135, 4.49, 20.077], [6.352, 0.459, 22.318], [8.096, 5.744, 24.277], [8.105, 7.119, 22.804], [4.601, 0.492, 24.273], [2.846, 2.98, 22.52], [9.853, 0.459, 22.313], [2.841, 5.708, 22.322], [5.669, 4.854, 15.735], [10.098, 5.667, 18.958], [1.224, 4.137, 20.791], [8.571, 0.324, 14.725], [1.099, 5.741, 24.282], [2.856, 9.702, 23.905], [8.193, 7.039, 20.651], [9.847, 2.986, 22.512], [0.98, 10.073, 9.838], [10.003, 0.82, 17.862], [6.064, 7.016, 18.47], [0.784, 2.547, 17.266], [10.606, 4.142, 12.672], [0.764, 6.323, 14.097], [2.824, 2.497, 15.8], [5.569, 2.126, 15.554], [5.159, 10.152, 10.421], [9.145, 9.481, 16.603], [3.095, 5.361, 14.832], [9.073, 5.165, 13.878], [7.915, 4.948, 17.541], [4.195, 6.096, 17.014], [10.693, 2.166, 14.609], [10.137, 5.592, 16.299], [6.016, 9.973, 14.555], [4.487, 3.773, 13.978], [2.141, 0.792, 14.292]]}, "run_times": ["melt and quench of 2 cells with the learned potential PET-MAD, 64 runs (163 atoms): 2,052 to 6,384 s each on 4 vCPUs (AMD EPYC, Intel Xeon).", "r²SCAN relaxation, 128 runs (163 atoms): 150 to 1,364 s each on 16 vCPUs (AMD EPYC, Intel Xeon).", "HSE06 single point, 4 runs (163 atoms): 572 to 714 s each on 16 vCPUs (AMD EPYC)."]}